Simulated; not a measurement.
{"property": "capture of carriers at a defect's level", "host": "monoclinic HfO₂", "formula": "HfO2", "space_group": "P2_1/c", "defect": "F on a site of O next to Si on a site of Hf", "symbol": "F_O–Si_Hf", "level": "(+1/0)", "lies_on": "site 2 of O's 2 kinds (3 Hf at a mean 2.08 Å in the crystal)", "series": ["Capture at the levels of F_O–Si_Hf in monoclinic HfO₂", "Capture at the (+1/0) level of F_O in monoclinic HfO₂, alone and with a neighbouring defect", "Capture at the (+1/0) level of Si_Hf in monoclinic HfO₂, alone and with a neighbouring defect"], "method": "Every value is calculated by DFT, and not measured, in our plane-wave PAW DFT code. Each is under its method's name: the screened hybrid HSE06; DD-r²SCAN, which is r²SCAN with a share of 1/ε∞ = 0.22 of unscreened exact exchange; the middle-range hybrid HISS; or plain r²SCAN, whose gap is too narrow. The cell has 144 sites, on r²SCAN's lattice, with one mean-value k-point and smooth cutoffs centred on 510 eV (HSE06 and HISS) and 570 eV (DD-r²SCAN and r²SCAN). Each charge's start came from a search of many sites, shapes and spins in r²SCAN and HSE06, on an earlier build. HSE06 relaxed those starts. To find two states that a downhill path joins, one charge's structure is then given the other charge and relaxed. Each method relaxed both states at those spins, and followed each along the line through the minima, with closed shells kept unpolarised. Lower electronic states were searched for at both minima's structures, and not at the other points. The points take a looser SCF tolerance than the default, which moved a test's energy by under 0.2 meV. Where the carrier leaves its orbital on the defect, the difference of the two curves is extended as a straight line. Levels have Kumagai and Oba's correction (Phys. Rev. B 89, 195205), and count from that method's own band edges. The ions beyond the cell are added, as a second vibration that a point charge displaces, to the relaxation energies, Huang–Rhys factors, light, barriers and cross-sections. Cross-sections follow Alkauskas, Yan and Van de Walle (Phys. Rev. B 90, 075202), on each method's anharmonic curves. All take HSE06's electron–phonon coupling with the bands within 26 meV of the edge, uncorrected for the cell's charge, and a point charge's Sommerfeld factor at HSE06's harmonic mean mass. That analysis is by our own code. There is no spin–orbit coupling, dispersion term, vibrational entropy or narrowing of the gap by vibrations.", "lab_check": {"result": "This kind missed most of the marks that were set before it was compared with measurements. Only its levels passed. The figures are HSE06's, mostly for Si, Ge and GaN, and no gate oxide or silicon nitride was checked.", "levels": "Passed in HSE06 and DD-r²SCAN, and missed in the other two. 55 of 57 were found, and missed by 0.13 eV on average (10% of the gap), and by up to 0.67. DD-r²SCAN's missed by 0.13, HISS's by 0.18 and r²SCAN's by 0.28. Differences within a host missed by 0.14 eV, which is 90% of their mean size, though those over 0.2 eV had the right sign in 93% of pairs. The only three in oxides (Ga₂O₃ and ZnO) were all about 0.4 eV too shallow (34 to 71% of their depth). HSE06's gaps of GaN and AlN are 8% too narrow, and the other hybrids' 5 to 16% too wide. Oxides' gaps may be further off.", "relaxation_energies": "Missed. 20 were too large by 0.17 eV on average (53% of the measured mean), as an offset and not a factor, and the other hybrids' were larger still. In GaN about 0.07 eV of that comes from how the measured ones are defined. Changes within a host were good to 28%, and those over 0.1 eV had the right sign in 96% of pairs. Ten phonon energies were 37% too low, largely as they leave out the ions beyond the cell.", "light": "Missed. All 16 energies were too low, by 0.45 eV on average (17%; DD-r²SCAN's missed by 12% and HISS's by 11%) and by up to 1.3 in ZnO, though changes over 0.2 eV within a host all had the right sign. Ten widths in GaN were within 11% on average, but their order was unreliable.", "cross_sections": "Missed badly. 30 of 44 got a value. The 16 that release under three times their relaxation energy were off by a median factor of 10, and by up to 10⁵. The other 14 were off by a median factor of about 6,000, and by up to 10¹⁰ or more, nearly all too low, as were all 7 at attractive centres.", "barriers": "Missed. The cross-sections' own had a value for only 11, which missed by 0.02 eV on average, or as much as their size. Of the 16 classical barriers on the curves, 8 were under 0.1 eV, and the rest were 0.12 to 2.3 eV. So a high barrier or a small cross-section here doesn't show that the real capture is slow."}, "known_error": "A random sample, of 69 levels of 25 defects, was repeated in HSE06 in a cell about twice as large, at one k-point. In gaps over 2 eV the levels moved by 0.3% of the gap on average, the relaxation energies by 1.5% of their mean and the barriers by 5% of theirs. In narrower gaps those were 1.3%, 7% and 27%, the last mostly in a few cases. Cross-sections typically moved under twofold, but at worst by over 10⁵ (in Ge). By the later, fuller set of those repeats, about one in nine distances between the minima, and one in seven Huang–Rhys factors, moved by 10% or more. Searching 26 crossings in all coordinates changed their barriers by about 20% of their mean, and lowered 5 by over 0.1 eV. In a small cell, VASP's HSE06 repeated 172 sums of the two relaxation energies to 0.3% of their mean in the wider gaps, and to 0.5% in the narrower. In one more it ended in another electronic state, and was 55% higher. A barrier that rests on an extended curve is rough. Searching 61 defects again, with three times the random moves, found a lower state at 7 of their 183 stable charges (4%).", "definitions": "Q is the mass-weighted distance along the straight line from the higher charge's minimum (x = 0) to the lower's (x = 1). A charge's relaxation energy is its energy at the other's structure above its own minimum. Its phonon energy is from the cell's curvature along Q about that minimum, and its Huang–Rhys factor counts the phonons in its relaxation. A barrier on the curves is the least classical energy at which the two states meet, with the carrier at its band's edge. Tunnelling or a crossing off the line can make a real activation energy far lower, and a repulsive centre's field adds to it. Marcus's is (released − λ)²/4λ, for the mean relaxation energy λ, where the two are within twofold. A capture is inverted if it releases more than the final charge's relaxation energy. Light's energies are vertical ones, between the level and that band's edge. They're given where they lie in the gap and both charges keep the carrier on the defect, and don't show that it glows. A width is at half height, for a Gaussian. It takes one vibration along the line for all those in the cell, and so is narrower than they would give wherever soft and stiff ones both take part. A cross-section is for direct capture by many phonons alone, into one final structure, and is the coefficient over √(3kT/m), with the density-of-states mass. It leaves out capture through excited or hydrogen-like states, other vibrations, Auger capture and light, so a real one can be far larger. The carrier is taken to be in its band, though many oxides trap holes by themselves. A host's atom between the sites, with an empty site beside it, has sometimes just swung aside by about 1 Å, with its bonds whole. A small v is a vacancy.", "notes_with_values_in_HSE06_unless_they_name_another_method": ["In this host HSE06 traps a hole with no defect, about 0.11 eV from its band's edge. So a defect binds one only by as much as its level is deeper than that.", "Some of these results are doubtful; see the notes after them."], "band_gap_eV": {"HSE06": 5.72, "DD-r²SCAN": 6.58, "HISS": 6.58, "r²SCAN": 4.59}, "level_above_valence_band_eV": {"HSE06": 4.75, "DD-r²SCAN": 5.12, "HISS": 5.36, "r²SCAN": 3.89}, "distance_between_the_minima_u½Å": {"HSE06": 5.23, "DD-r²SCAN": 5.43, "HISS": 5.43, "r²SCAN": 5.08}, "longest_move_of_an_atom_Å": {"HSE06": 0.59, "DD-r²SCAN": 0.61, "HISS": 0.62, "r²SCAN": 0.58}, "part_of_each_relaxation_energy_from_ions_beyond_the_cell_eV": 0.28, "states": [{"charge": 1, "net_spin_μB": 0, "structure_in_HSE06": "One F lies on a 3-fold site of O, with 2 Hf at 2.12 to 2.22 Å, 3 O at 2.54 to 2.75 Å and 1 Si at 2.58 Å. One Si lies 0.61 Å from a 7-fold site of Hf, with 5 O at 1.71 to 1.84 Å. Those two atoms are 2.58 Å apart.", "relaxation_energy_eV": {"HSE06": 2.28, "DD-r²SCAN": 2.36, "HISS": 2.46, "r²SCAN": 2.1}, "phonon_energy_meV": {"HSE06": 42, "DD-r²SCAN": 43, "HISS": 44, "r²SCAN": 41}, "Huang_Rhys_factor": {"HSE06": 51.0, "DD-r²SCAN": 52.0, "HISS": 53.0, "r²SCAN": 48.0}}, {"charge": 0, "net_spin_μB": 1, "structure_in_HSE06": "One F lies on a 3-fold site of O, with 2 Hf at 2.07 to 2.19 Å, 2 O at 2.49 to 2.68 Å and 1 Si at 2.54 Å. One Si lies 0.64 Å from a 7-fold site of Hf, with 3 O at 1.67 to 1.71 Å. Those two atoms are 2.54 Å apart.", "relaxation_is_a_rough_one_from_an_extended_curve_in": "HSE06, DD-r²SCAN, HISS and r²SCAN", "relaxation_energy_eV": {"HSE06": 1.98, "DD-r²SCAN": 2.18, "HISS": 2.33, "r²SCAN": 1.71}, "phonon_energy_meV": {"HSE06": 30, "DD-r²SCAN": 30, "HISS": 31, "r²SCAN": 29}, "Huang_Rhys_factor": {"HSE06": 61.0, "DD-r²SCAN": 66.0, "HISS": 69.0, "r²SCAN": 53.0}}], "electron_capture": {"reaction": "F_O–Si_Hf(+1) + e⁻ → F_O–Si_Hf(0)", "centre": "attractive", "energy_released_eV": {"HSE06": 0.97, "DD-r²SCAN": 1.46, "HISS": 1.22, "r²SCAN": 0.7}, "barrier_rests_on_an_extended_curve_in": "HSE06, DD-r²SCAN, HISS and r²SCAN", "Marcus's_barrier_eV": {"HSE06": 0.16, "DD-r²SCAN": 0.07, "HISS": 0.15, "r²SCAN": 0.19}, "absorbed_light_that_frees_the_carrier_eV": {"HSE06": 3.25, "DD-r²SCAN": 3.82, "HISS": 3.68, "r²SCAN": 2.8}, "doubts_on_the_cross_section": "An attractive centre often captures much faster through its hydrogen-like states.", "direct_multiphonon_cross_section_at_300_K_cm²": {"HSE06": 1.4e-16, "DD-r²SCAN": 8.7e-15, "HISS": 6.7e-17, "r²SCAN": 3.8e-17}, "its_range_among_the_hybrids_in_decades": 2.1, "in_HSE06": {"coupling_eV_per_u½Å": 0.025, "coupling_taken_at": "F_O–Si_Hf(0)", "Sommerfeld_factor_at_300_K": 10.0, "coefficient_at_300_K_cm³_per_s": 1.3e-09, "cross_section_cm²": {"150 K": 3e-18, "450 K": 8.2e-16}, "its_activation_energy_near_300_K_eV": 0.13}}, "hole_capture": {"reaction": "F_O–Si_Hf(0) + h⁺ → F_O–Si_Hf(+1)", "centre": "neutral", "energy_released_eV": {"HSE06": 4.75, "DD-r²SCAN": 5.12, "HISS": 5.36, "r²SCAN": 3.89}, "barrier_on_the_curves_eV": {"HSE06": "over 2.5", "DD-r²SCAN": "over 2.5", "HISS": "over 2.5"}, "Marcus's_barrier_eV": {"HSE06": 0.8, "DD-r²SCAN": 0.89, "HISS": 0.91, "r²SCAN": 0.52}, "emitted_light_eV": {"HSE06": 2.47, "DD-r²SCAN": 2.76, "HISS": 2.89, "r²SCAN": 1.79}, "its_width_at_0_K_eV": {"HSE06": 0.49, "DD-r²SCAN": 0.48, "HISS": 0.49, "r²SCAN": 0.48}, "direct_multiphonon_cross_section_at_300_K_cm²": {"HSE06": "under 1e-24", "DD-r²SCAN": "under 1e-24", "HISS": "under 1e-24", "r²SCAN": "under 1e-24"}, "in_HSE06": {"coupling_eV_per_u½Å": 0.017, "coupling_taken_at": "F_O–Si_Hf(0)", "Sommerfeld_factor_at_300_K": 1.0}}, "agreement_between_methods": {"the_level_lies": {"in the gap's upper half": "HSE06, DD-r²SCAN, HISS and r²SCAN"}, "the_lower_barrier_on_the_curves_is": {"the electron's": "HSE06, DD-r²SCAN, HISS and r²SCAN"}, "the_electron's_capture_is": {"not inverted": "HSE06, DD-r²SCAN, HISS and r²SCAN"}, "the_hole's_capture_is": {"inverted": "HSE06, DD-r²SCAN, HISS and r²SCAN"}, "range_of_λ_among_the_hybrids_as_percent_of_its_mean": 12}, "atoms_in_HSE06": {"orbital_that_takes_the_carrier": "By Löwdin's projections at x = 0.4 and one k-point, which can make like atoms differ, it has 45% on Si1 (mostly s) and 5% on O3 (mostly p), and 5% on the half of the atoms that is furthest from the defect.", "bonds_and_near_distances_that_change_most_Å_from_+1_to_0": ["O3–Si1 1.784 → 2.446", "O5–Si1 1.837 → 2.487", "Hf7–O3 2.731 → 2.135", "Hf5–O5 2.412 → 2.155", "Hf3–O5 2.348 → 2.136", "Hf6–O3 2.331 → 2.173"], "columns": "atom | place at x = 0, in Å from the defect's middle | move to x = 1, in Å | moments at x = 0 and 1, in μB | Bader charges likewise", "nearest_atoms": ["F1 | 0.63 0.96 -0.59 | 0.06 0.05 0.00 | 0.00 0.04 | -0.81 -0.81", "Si1 | -0.63 -0.96 0.59 | 0.23 0.03 0.04 | 0.00 0.55 | 3.27 2.51", "O1 | -1.54 -2.12 1.45 | 0.06 0.07 -0.11 | 0.00 0.04 | -1.53 -1.56", "O2 | 0.95 -1.65 0.46 | 0.13 -0.05 0.04 | 0.00 0.05 | -1.50 -1.53", "O3 | -1.23 -1.68 -0.93 | -0.01 -0.43 -0.41 | 0.00 0.06 | -1.52 -1.37", "O4 | 0.12 -0.04 1.92 | 0.02 0.03 0.05 | 0.00 0.05 | -1.47 -1.52", "O5 | -1.93 0.30 0.89 | -0.31 0.32 0.35 | 0.00 0.04 | -1.50 -1.39", "Hf1 | 2.41 2.08 -0.30 | 0.03 0.02 -0.01 | 0.00 0.01 | 2.79 2.78", "Hf2 | -0.13 1.64 -2.56 | -0.02 -0.03 0.04 | 0.00 0.01 | 2.78 2.79", "O6 | 1.60 2.71 -2.14 | 0.01 -0.02 -0.03 | 0.00 0.00 | -1.37 -1.37", "O7 | -1.74 0.73 -1.73 | 0.01 -0.10 0.09 | 0.00 0.03 | -1.34 -1.36", "O8 | 1.08 0.14 -3.20 | -0.01 -0.02 0.01 | 0.00 0.00 | -1.36 -1.36", "Hf3 | -3.23 -1.00 2.34 | 0.03 0.06 -0.02 | 0.00 0.01 | 2.77 2.78", "Hf4 | -2.76 -3.12 -0.28 | 0.00 0.00 -0.07 | 0.00 0.01 | 2.77 2.77", "Hf5 | -0.94 1.56 2.70 | -0.08 0.04 0.04 | 0.00 0.01 | 2.78 2.78", "Hf6 | -2.31 -0.90 -2.85 | 0.02 -0.07 -0.02 | 0.00 0.01 | 2.78 2.77", "Hf7 | -0.07 -3.60 -2.49 | -0.07 0.05 0.02 | 0.00 0.01 | 2.75 2.77"]}, "curves_in_HSE06": {"columns": "x | Q in u½Å | the cell's energy in eV above its own minimum, of F_O–Si_Hf(+1) | of F_O–Si_Hf(0). Brackets mark a point that the curve leaves out, as one charge's electrons are changing their state there or before it, and a dash one that wasn't obtained.", "points": ["-0.50 | -2.62 | 2.663 | (3.605)", "-0.40 | -2.08 | 1.452 | (2.394)", "-0.28 | -1.49 | 0.635 | (1.576)", "-0.19 | -1.01 | 0.258 | (1.199)", "0.00 | 0.00 | 0.000 | (0.928)", "0.20 | 1.05 | 0.170 | (0.954)", "0.40 | 2.09 | 0.543 | 0.713", "0.60 | 3.14 | 0.995 | 0.367", "0.80 | 4.18 | 1.476 | 0.102", "1.00 | 5.23 | 1.993 | 0.000", "1.24 | 6.48 | 2.738 | 0.188", "1.59 | 8.33 | 4.499 | 1.445", "1.76 | 9.20 | 5.841 | 2.652"]}, "host_crystal": {"primitive_cell_Å": ["5.1136 0.0000 -0.0068", "0.0000 5.1816 0.0000", "-0.8647 0.0000 5.2237"], "supercell_matrix": [[-1, 2, -1], [1, 2, 1], [2, -1, -1]], "nearest_image_Å": 12.4, "means_over_directions_in_r²SCAN": {"optical_permittivity": 4.55, "static_permittivity": 17.6, "mean_longitudinal_optical_phonon_meV": 83}, "masses_of_one_band_and_valley_in_HSE06": {"electron": {"density_of_states": 1.6, "harmonic_mean": 1.3}, "hole": {"density_of_states": 3.1, "harmonic_mean": 2.7}}}, "notes_on_the_results": {"notes_with_values_in_HSE06_unless_they_name_another_method": ["When the lowest F_O–Si_Hf(+1) was given an electron, it relaxed to a state 0.71 eV above the lowest F_O–Si_Hf(0).", "In HSE06, DD-r²SCAN and HISS the bound on the hole's barrier holds only on this straight line. Two parabolas with the mean relaxation energy would cross at under half that height, so a bent path may be far lower.", "In DD-r²SCAN and HISS an atom moves by over 0.6 Å, so one straight vibration describes the change only roughly."]}, "run_times": ["HSE06 relaxation and search for lower electronic states in our DFT code, 4 runs (144 atoms): 30 to 46 s each on one H100.", "HSE06 in our DFT code: both charges' relaxations, the points of both curves, and the searches for lower electronic states (144 atoms): 350 s on one H100.", "HSE06 relaxation of the perfect supercell, and band edges in the primitive cell, in our DFT code (144 atoms): 19 s on one H200.", "HSE06 electron–phonon couplings with the band edges in our DFT code (144 atoms): 108 s on one H100.", "DD-r²SCAN in our DFT code: both charges' relaxations, the points of both curves, and the searches for lower electronic states (144 atoms): 457 s on one H100.", "DD-r²SCAN relaxation of the perfect supercell, and band edges in the primitive cell, in our DFT code (144 atoms): 26 s on one H200.", "HISS in our DFT code: both charges' relaxations, the points of both curves, and the searches for lower electronic states (144 atoms): 309 s on one H100.", "HISS relaxation of the perfect supercell, and band edges in the primitive cell, in our DFT code (144 atoms): 49 s on one H200.", "r²SCAN in our DFT code: both charges' relaxations, the points of both curves, and the searches for lower electronic states (144 atoms): 1,725 s on 32 vCPUs (AMD EPYC 9755).", "r²SCAN relaxation of the perfect supercell, and band edges in the primitive cell, in our DFT code (144 atoms): 21 s on 32 vCPUs (AMD EPYC)."]}